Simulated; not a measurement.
{"formula": "AgMgAsO4", "space_group": "I-4", "property": "band gap under pressure", "method": {"name": "r²SCAN, from cells of slightly less and more volume with the shape and atoms relaxed, at 0 K", "program": "dft", "known_error": "In our tests of r²SCAN on nine mostly stiff crystals without moments, the gap's dE/d ln V was on average 1.0 eV from the measured one and its dE/dP 7 meV per GPa, though a soft crystal's error per GPa can be many times that."}, "notes": ["The remaining notes are on the crystal's structure and ground state.", "r²SCAN puts Cu's and Ag's filled d levels too high, so such a compound's gap is typically 0.8 to 1.5 eV too narrow, and can close."], "caution": "Some of these results are doubtful; see the notes after them.", "values": {"gap_slope_with_pressure_meV_per_GPa": -26.5, "gap_slope_with_log_volume_eV": 1.73, "least_direct_gap_slope_with_log_volume_eV": 0.9, "hydrostatic_bulk_modulus_GPa": 65.2}, "structure": {"cell": {"a": 5.25, "c": 7.857}, "sites": [["Ag", "2a", 0, 0, 0], ["Mg", "2b", 0, 0, 0.5], ["As", "2c", 0, 0.5, 0.25], ["O", "8g", 0.1494, 0.2806, 0.3713]], "relaxed_in": "r²SCAN", "starting_structure": "a calculated one from the Alexandria database"}, "ground_state": {"method": "r²SCAN", "program": "dft", "energy_above_hull_meV_per_atom": 55, "band_gap_eV": 2.19, "magnetic_order": "none"}, "notes_on_the_results": {"notes": ["With 2% less and more volume (steps of 0.02 in ln V), and the shape and atoms relaxed, the pressure changes by +1.35 and −1.26 GPa, which is a bulk modulus of 65.2 GPa. Each 1% of volume changes a by 0.26% and c by 0.48%.", "The r²SCAN gap changes by −35 meV when squeezed and by +34 meV when stretched, so dE/d ln V is 1.73 eV and dE/dP is −26.5 meV per GPa.", "The least direct gap changes by −17 meV when squeezed and by +19 meV when stretched, so its dE/d ln V is 0.90 eV and its dE/dP is −13.7 meV per GPa.", "A slope of under 1 eV in the volume is within the method's error, so even its sign is unsure."]}, "run_times": {"this_property": ["r²SCAN relaxation in a fixed cell, 4 runs (7 atoms, 7×7×7 k-mesh): from 13 s (1 step) to 27 s (4 steps) on 4 vCPUs (AMD EPYC), summing to 75 s.", "r²SCAN relaxation in a fixed cell, 3 runs (7 atoms, 7×7×7 k-mesh): from 8 s (2 steps) to 10 s (4 steps) on 16 vCPUs (AMD EPYC), summing to 27 s.", "r²SCAN single point with band energies, 3 runs (7 atoms, bands at 43 k-points): from 8 s (75 k-points) to 10 s (72 k-points) on 4 vCPUs (AMD EPYC), summing to 27 s.", "Together these used 14 vCPU-minutes."]}}